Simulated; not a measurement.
{"series": "SiClI*, on the clean faces of conductors", "what_changes": "the face", "about": "These values are gathered from the members' own records, and the series may have further members that aren't given here. A pair of members is compared in the methods that have both. The methods disagree on it if two put it in opposite orders, each by more than any stated margin, and it's otherwise too close to tell if one is within that margin. Signs are counted likewise. A percentage is null where the mean size is within the margin. Agreement between methods doesn't show that they're right.", "quantities": [{"quantity": "the energy of HCl(g) + SiH4(g) + HI(g) → SiClI* + 3 H2(g), in eV", "methods_and_checks": ["Plane-wave PAW DFT. rev-vdW-DF2 made the structures and vibrations, from starts that learned potentials proposed, and r²SCAN+rVV10, optB88-vdW and RPBE are single points on those structures. optB88-vdW is close kin to rev-vdW-DF2, so their agreement shows little, and RPBE has no dispersion, so it binds large fragments too weakly. A star marks what is adsorbed. Each fragment is alone in its cell on a clean face, where a film that grows is crowded and rough. Energies are electronic, with no zero-point energy unless they say so. Against 9 binding energies of H, O and small molecules on Ru, Rh and Ir, derived from measurements, the mean absolute error was 0.33 eV (29% of the mean size) in rev-vdW-DF2, 0.49 (43%) in r²SCAN+rVV10, 0.33 (29%) in optB88-vdW and 0.29 (25%) in RPBE. In rev-vdW-DF2, all of them were too strong. RPBE's error is mostly that of NH₃ and two alkanes, which it binds too weakly or not at all. In rev-vdW-DF2, 7 differences between them of over 0.2 eV (0.61 on average) were 25% off, and 100% had the right sign. So rev-vdW-DF2 missed our pass mark (0.2 eV and 25%, with differences under 50% off and 85% right in sign). Trends between faces are barely tested. No measured case had a halogen, a precursor or a large ligand, or was on Mo or a compound."], "members": [{"member": "C49-TiSi₂(021)", "rev-vdW-DF2": -2.38, "r²SCAN+rVV10": -2.48, "optB88-vdW": -2.38, "RPBE": -1.56}, {"member": "C54-TiSi₂(111)", "note": "In DFT 2 of its 5 starts didn't stay whole, and the lowest of those became SiCl* + I*, so this minimum may be a high and short-lived one, whose energy is no guide to how strongly the face binds it.", "rev-vdW-DF2": -2.22, "r²SCAN+rVV10": -2.18, "optB88-vdW": -2.22, "RPBE": -1.36}, {"member": "C54-TiSi₂(131)", "rev-vdW-DF2": -3.87, "r²SCAN+rVV10": -4.01, "optB88-vdW": -3.84, "RPBE": -2.8}, {"member": "CoSi(100)", "rev-vdW-DF2": -3.16, "r²SCAN+rVV10": -3.3, "optB88-vdW": -3.04, "RPBE": -1.99}, {"member": "CoSi₂(110)", "rev-vdW-DF2": -2.62, "r²SCAN+rVV10": -2.79, "optB88-vdW": -2.6, "RPBE": -1.75}, {"member": "CoSi₂(111)", "rev-vdW-DF2": -2.48, "r²SCAN+rVV10": -2.68, "optB88-vdW": -2.46, "RPBE": -1.65}, {"member": "CsCl-type RuSi(110)", "rev-vdW-DF2": -2.76, "r²SCAN+rVV10": -2.82, "optB88-vdW": -2.74, "RPBE": -1.86}, {"member": "HfSi(210)", "note": "In DFT 1 of its 6 starts didn't stay whole, and the lowest of those became SiI* + Cl*, so this minimum may be a high and short-lived one, whose energy is no guide to how strongly the face binds it.", "rev-vdW-DF2": -3.08, "r²SCAN+rVV10": -2.98, "optB88-vdW": -3.08, "RPBE": -1.94}, {"member": "IrSi(011)", "rev-vdW-DF2": -3.4, "r²SCAN+rVV10": -3.63, "optB88-vdW": -3.36, "RPBE": -2.43}, {"member": "MnP-type RhSi(011)", "rev-vdW-DF2": -3.06, "r²SCAN+rVV10": -3.16, "optB88-vdW": -3.04, "RPBE": -2.06}, {"member": "Mo₃Si(110)", "rev-vdW-DF2": -2.8, "r²SCAN+rVV10": -2.8, "optB88-vdW": -2.79, "RPBE": -1.9}, {"member": "Mo₅Si₃(110)", "rev-vdW-DF2": -2.82, "r²SCAN+rVV10": -2.86, "optB88-vdW": -2.86, "RPBE": -1.88}, {"member": "NbSi₂(10-12)", "note": "In DFT 1 of its 5 starts didn't stay whole, and the lowest of those became SiCl* + I*, so this minimum may be a high and short-lived one, whose energy is no guide to how strongly the face binds it.", "rev-vdW-DF2": -2.37, "r²SCAN+rVV10": -2.37, "optB88-vdW": -2.32, "RPBE": -1.43}, {"member": "NiSi(010)", "rev-vdW-DF2": -3.07, "r²SCAN+rVV10": -3.31, "optB88-vdW": -3.06, "RPBE": -2.13}, {"member": "NiSi(111)", "note": "It moves an atom of the slab by 0.89 Å, so it doesn't simply lie on the face as that was cut. In DFT 2 of its 6 starts didn't stay whole, and the lowest of those became SiCl* + I*, so this minimum may be a high and short-lived one, whose energy is no guide to how strongly the face binds it.", "rev-vdW-DF2": -2.77, "r²SCAN+rVV10": -3.08, "optB88-vdW": -2.71, "RPBE": -1.8}, {"member": "NiSi₂(111)", "note": "In DFT 1 of its 3 starts didn't stay whole, and the lowest of those became SiCl* + I*, so this minimum may be a high and short-lived one, whose energy is no guide to how strongly the face binds it.", "rev-vdW-DF2": -2.05, "r²SCAN+rVV10": -2.01, "optB88-vdW": -2.11, "RPBE": -1.29}, {"member": "PtSi(011)", "rev-vdW-DF2": -2.35, "r²SCAN+rVV10": -2.38, "optB88-vdW": -2.39, "RPBE": -1.42}, {"member": "ScSi(010)", "rev-vdW-DF2": -3.25, "r²SCAN+rVV10": -3.27, "optB88-vdW": -3.33, "RPBE": -2.47}, {"member": "TaSi₂(10-12)", "note": "In DFT 2 of its 5 starts didn't stay whole, and the lowest of those became SiCl* + I*, so this minimum may be a high and short-lived one, whose energy is no guide to how strongly the face binds it.", "rev-vdW-DF2": -2.28, "r²SCAN+rVV10": -2.3, "optB88-vdW": -2.23, "RPBE": -1.34}, {"member": "TiSi(210)", "rev-vdW-DF2": -2.9, "r²SCAN+rVV10": -2.75, "optB88-vdW": -2.88, "RPBE": -1.72}, {"member": "ZrSi₂(021)", "rev-vdW-DF2": -2.58, "r²SCAN+rVV10": -2.67, "optB88-vdW": -2.56, "RPBE": -1.73}, {"member": "hexagonal MoSi₂(10-11)", "note": "It moves an atom of the slab by 0.87 Å, so it doesn't simply lie on the face as that was cut.", "rev-vdW-DF2": -2.73, "r²SCAN+rVV10": -2.8, "optB88-vdW": -2.73, "RPBE": -1.67}, {"member": "tetragonal MoSi₂(110)", "note": "In DFT 3 of its 6 starts didn't stay whole, and the lowest of those became SiCl* + I*, so this minimum may be a high and short-lived one, whose energy is no guide to how strongly the face binds it.", "rev-vdW-DF2": -3.25, "r²SCAN+rVV10": -3.11, "optB88-vdW": -3.23, "RPBE": -2.03}, {"member": "tetragonal MoSi₂(112)", "rev-vdW-DF2": -2.41, "r²SCAN+rVV10": -2.49, "optB88-vdW": -2.43, "RPBE": -1.5}, {"member": "tetragonal WSi₂(112)", "rev-vdW-DF2": -2.48, "r²SCAN+rVV10": -2.6, "optB88-vdW": -2.49, "RPBE": -1.56}, {"member": "δ-Ni₂Si(100)", "rev-vdW-DF2": -3.49, "r²SCAN+rVV10": -3.71, "optB88-vdW": -3.38, "RPBE": -2.48}], "agreement": {"margin": 0.05, "all methods but RPBE": {"on_each_member's_sign": {"agree": 26, "disagree": 0}, "on_each_pair's_order": {"agree": 279, "disagree": 8, "too_close_to_tell": 38}}, "all methods": {"on_each_member's_sign": {"agree": 26, "disagree": 0}, "on_each_pair's_order": {"agree": 272, "disagree": 14, "too_close_to_tell": 39}}, "r²SCAN+rVV10 against rev-vdW-DF2": {"on_each_member's_sign": {"agree": 26, "disagree": 0}, "on_each_pair's_order": {"agree": 287, "disagree": 6, "too_close_to_tell": 32}, "mean_difference": -0.0735, "mean_absolute_difference_as_percent_of_the_mean_size": 3.9, "mean_absolute_difference_in_changes_between_members_as_percent_of_their_mean_size": 26.3}, "optB88-vdW against rev-vdW-DF2": {"on_each_member's_sign": {"agree": 26, "disagree": 0}, "on_each_pair's_order": {"agree": 297, "disagree": 0, "too_close_to_tell": 28}, "mean_difference": 0.0142, "mean_absolute_difference_as_percent_of_the_mean_size": 1.2, "mean_absolute_difference_in_changes_between_members_as_percent_of_their_mean_size": 9.4}, "RPBE against rev-vdW-DF2": {"on_each_member's_sign": {"agree": 26, "disagree": 0}, "on_each_pair's_order": {"agree": 282, "disagree": 9, "too_close_to_tell": 34}, "mean_difference": 0.957, "mean_absolute_difference_as_percent_of_the_mean_size": 34.3, "mean_absolute_difference_in_changes_between_members_as_percent_of_their_mean_size": 27.0}}}]}